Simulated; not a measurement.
{"formula": "TlBa2DyS5", "space_group": "Cmc2_1", "property": "relaxed structure and formation energy", "method": {"name": "r²SCAN+rVV10", "program": "our DFT code"}, "notes": ["A learned potential took the relaxation's first steps, and DFT finished it. No distortion of lower symmetry was looked for, except any that an order of spins or orbitals brings, so the crystal may be unstable against one.", "The values with spin–orbit coupling rest on a further run, with no atom moved. All the others leave it out.", "The hull is built from a list of measured and predicted phases of these elements, in the same method. Most of those were relaxed by a learned potential and then loosely by DFT, which in a few left the potential's cell as it was.", "A label such as Ba1 counts that element's sites, in the structure's order.", "Our list of phases has no other structure of this formula, so none was compared.", "Dy is calculated as trivalent, with its 4f electrons held in the core, so their moment and levels are left out. Its PAW file is pslibrary's, regenerated with an added f projector that was set by agreement with VASP.", "Holding 4f in the core leaves false steps in formation energy from one lanthanide to the next. The energy above the hull mostly cancels these steps. A frozen 4f shell overstates the lanthanides' contraction. In our r²SCAN tests against measured cells, insulators' volumes were typically 2% too large with Pr or Nd and 1 to 2% too small with Dy to Tm, against 0.5% too large with Y, La or Lu.", "Without spin–orbit coupling, a narrow gap in r²SCAN+rVV10 of a compound of Sb, Te, Hg or Tl can be too wide as well as too narrow.", "Its values with spin–orbit coupling are our DFT code's without it, plus the changes that VASP finds in r²SCAN, since our DFT code can't add it with our PAW files that hold 4f electrons in the core."], "structure": {"cell": {"a": 4.124, "b": 17.976, "c": 12.899}, "sites": [["Tl", "4a", 0, 0.0386, 0], ["Ba", "4a", 0, 0.3626, 0.1359], ["Ba", "4a", 0, 0.3828, 0.7606], ["Dy", "4a", 0, 0.2883, 0.432], ["S", "4a", 0, 0.0072, 0.6786], ["S", "4a", 0, 0.1417, 0.4455], ["S", "4a", 0, 0.1854, 0.0742], ["S", "4a", 0, 0.21, 0.7939], ["S", "4a", 0, 0.4475, 0.3865]], "relaxed_in": "r²SCAN+rVV10", "before_relaxation": {"source": "a calculated one from the Alexandria database", "space_group": "Cmc2_1", "cell": {"a": 4.168, "b": 18.365, "c": 13.031}, "sites": [["Tl", "4a", 0, 0.0451, 0], ["Ba", "4a", 0, 0.3638, 0.1329], ["Ba", "4a", 0, 0.382, 0.7614], ["Dy", "4a", 0, 0.2879, 0.4283], ["S", "4a", 0, 0.006, 0.6754], ["S", "4a", 0, 0.1446, 0.4433], ["S", "4a", 0, 0.1868, 0.0712], ["S", "4a", 0, 0.2101, 0.7912], ["S", "4a", 0, 0.4461, 0.385]]}}, "values": {"formation_energy_eV_per_atom": -1.898, "energy_above_hull_meV_per_atom": 0, "band_gap_eV": 1.12, "gap_is_direct": true, "least_direct_gap_eV": 1.12, "density_g_per_cm3": 5.57, "volume_Å3_per_atom": 26.56, "magnetic_order_without_4f_moments": "none", "formation_energy_with_spin_orbit_eV_per_atom": -1.893, "band_gap_with_spin_orbit_eV": 1.09, "least_direct_gap_with_spin_orbit_eV": 1.09, "dimensions_of_bonding": 3, "is_polar": true, "nearest_neighbours_Å": {"Tl–S": 2.45, "Dy–S": 2.64, "Ba–S": 3.13}, "neighbours": {"Tl": "5 S (4 at 2.45 to 2.81 and 1 at 3.32 Å)", "Ba1": "8 S at 3.17 to 3.57 Å", "Ba2": "8 S at 3.13 to 3.46 Å", "Dy": "6 S at 2.64 to 2.92 Å [DyS₆ octahedron, uneven bonds, angles 82 to 98°]", "S1": "1 Tl at 2.45 Å and 4 Ba (2 at 3.17 and 2 at 3.22 Å)", "S2": "1 Dy at 2.64 Å, 4 Ba (2 at 3.18 and 2 at 3.21 Å) and 1 Tl at 3.32 Å", "S3": "2 Dy at 2.80 Å, 1 Tl at 2.81 Å and 3 Ba (1 at 3.28 and 2 at 3.40 Å)", "S4": "2 Dy at 2.73 Å (98° apart) and 3 Ba (1 at 3.13 and 2 at 3.18 Å)", "S5": "2 Tl at 2.54 Å (108° apart), 1 Dy at 2.92 Å and 2 Ba at 3.46 and 3.57 Å"}, "shortest_distances_of_other_pairs_Å": {"Tl–Dy": 3.83}, "lowest_mixture_of_other_formulas": [{"formula": "Tl2Ba2S5", "space_group": "Pbca", "share_of_atoms": 0.5, "formation_energy_eV_per_atom": -1.279, "structure_is_by_analogy": true}, {"formula": "BaDy2S4", "space_group": "Pnma", "share_of_atoms": 0.389, "formation_energy_eV_per_atom": -2.513, "structure_is_from": "the Materials Project"}, {"formula": "BaS", "space_group": "Fm-3m", "share_of_atoms": 0.111, "formation_energy_eV_per_atom": -2.448, "structure_is_from": "the Materials Project"}], "energy_above_that_mixture_meV_per_atom": -10}, "notes_on_the_results": {"notes": ["Through its 5 S, Tl shares edges with 6 Ba and 2 Dy, and corners with 2 Tl (Tl–S–Tl 108°), 3 Ba and 1 Dy. Through its 8 S, Ba1 shares faces with 3 Ba and 1 Dy, edges with 2 Tl, 3 Ba and 2 Dy, and corners with 3 Tl, 4 Ba and 2 Dy. Through its 8 S, Ba2 shares faces with 3 Ba, edges with 4 Tl, 3 Ba and 3 Dy, and corners with 4 Ba and 3 Dy. Through its 6 S, Dy shares a face with 1 Ba, edges with 2 Tl, 5 Ba and 2 Dy, and corners with 1 Tl and 5 Ba.", "The formation energy is relative to hcp Tl, bcc Ba, hcp Dy (taken without spin, though weak 5d moments would lower that metal by about 20 meV per atom in r²SCAN with 4f frozen) and orthorhombic S₈.", "No moments survive from a start with parallel spins.", "The band gap is direct, at Γ.", "In VASP's r²SCAN, the gap with spin–orbit coupling is 1.09 eV, against 1.12 eV without it."], "on_the_method": {"known_error": "On compounds with a large volume per atom in our tests, it missed measured formation enthalpies by 0.06 eV per atom and volumes by 1.7% on average. Its competing phases and elements may have used any of our builds. Put on one zero, their energies agreed within 0.13 meV per atom in nine of ten, but about one magnetic run in fifty ended in another state."}}, "run_times": {"relaxation_and_ground_state": ["The learned potential PET-OMat, first guess at the structure, which DFT may not use (18 atoms): 7 s on 4 vCPUs (Intel Xeon).", "Our DFT code, r²SCAN+rVV10 single point (18 atoms, 20 k-points, spin-polarised): 37 s on 4 vCPUs (AMD EPYC).", "Our DFT code, r²SCAN+rVV10 single point (18 atoms, 120 k-points): 9 s on 16 vCPUs (AMD EPYC).", "Our DFT code, r²SCAN+rVV10 relaxation (18 atoms, 20 k-points, 8 steps): 22 s on 16 vCPUs (Intel Xeon).", "Our DFT code, r²SCAN+rVV10 single point with band energies (18 atoms, 20 k-points, bands at 48 k-points): 17 s on 16 vCPUs (AMD EPYC).", "Our DFT code, r²SCAN+rVV10 single point with band energies (18 atoms, 20 k-points, bands at 4 k-points): 17 s on 4 vCPUs (AMD EPYC)."]}}